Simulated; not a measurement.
{"formula": "TlBr", "space_group": "Pm-3m", "property": "the optical frequencies, with the atoms that move in each", "method": {"name": "lattice dynamics at Γ, starting from the crystal as relaxed in rev-vdW-DF2", "program": "VASP 6.6.1", "run_in": "rev-vdW-DF2", "as_run": ["VASP calculated the vibrations at Γ from displacements in rev-vdW-DF2, for the relaxed crystal."], "in_general": "The harmonic frequencies at the zone centre of the primitive cell are calculated in the ground state's own method and magnetic order, for a metal or an insulator. They leave out the longitudinal shift, anharmonicity and the rest of the zone, so they can't show that a crystal is stable. Against 15 or more crystals' measurements, r²SCAN's and HSE06's highest frequency was typically 2 or 3% off, more if soft. Our DFT code gives the force constants, or VASP the forces on displaced atoms, from which our own scripts take them. The scripts impose the crystal's symmetry and the acoustic sum rule, and find the modes."}, "notes": ["VASP calculated the vibrations at Γ from displacements in rev-vdW-DF2, for the relaxed crystal."], "values": {"lowest_optical_vibration_at_Γ_in_cm⁻¹": 41, "highest_vibration_at_Γ_without_the_longitudinal_shift_in_cm⁻¹": 41}, "structure": {"cell": {"a": 3.974}, "sites": [["Tl", "1a", 0, 0, 0], ["Br", "1b", 0.5, 0.5, 0.5]], "relaxed_in": "rev-vdW-DF2", "starting_structure": "a measured one from the Crystallography Open Database"}, "notes_on_the_results": {"notes": ["Optical vibrations at Γ in cm⁻¹: 41 (×3). Its kinetic energy is 72% Br and 28% Tl. In a polar crystal these are the transverse frequencies.", "Each element's frequency in cm⁻¹, if one of its atoms moved in every primitive cell, all in step, with the other atoms held, as a root mean square over sites and directions: Tl 22 and Br 35. That leaves out the forces between an atom and its own copies, the nearest 4.0 Å away, so an atom that moved alone could be far faster. The root mean square of all the frequencies at Γ, with the three acoustic ones as zero, is 29 cm⁻¹."]}, "run_times": {"this_calculation": ["VASP, rev-vdW-DF2 forces in one displaced cell for Γ phonons, 2 runs (2 atoms, 256 k-points): 17 to 19 s each on 16 vCPUs."]}}